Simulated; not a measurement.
{"formula": "LiAlB14", "space_group": "Imma", "property": "lattice thermal conductivity", "of": {"temperature_K": 300}, "method": {"name": "the phonons' Boltzmann equation with three-phonon, four-phonon and isotope scattering, and wave-like tunnelling between branches, on forces from r²SCAN", "program": "The DFT code, phono3py 4.13 and FourPhonon 1.3, with our own scripts for the force constants", "known_error": "Our test against measurement left out runs that failed such a check."}, "notes": ["The crystal is taken as perfectly ordered, and any mixing of its elements on one kind of site, as in a solid solution, would usually lower the conductivity, and greatly if their masses differ widely.", "Wavevectors q are in the reciprocal axes of the conventional cell. After ≡ comes the shortest equivalent one.", "The remaining notes are on the crystal's structure and ground state.", "The gap in r²SCAN is typically 20 to 30% too narrow, by our tests."], "caution": "Some of these results are doubtful; see the notes after them.", "structure": {"cell": {"a": 5.84, "b": 10.319, "c": 8.12}, "sites": [["Li", "4e", 0, 0.25, 0.6493], ["Al", "4c", 0.25, 0.25, 0.25], ["B", "8h", 0, 0.0856, 0.1696], ["B", "8h", 0, 0.1498, 0.3802], ["B", "8h", 0, 0.1665, 0.9678], ["B", "16j", 0.1589, 0.0622, 0.8357], ["B", "16j", 0.2489, 0.0799, 0.0435]], "relaxed_in": "r²SCAN", "starting_structure": "a calculated one from the Materials Project"}, "values": {"conductivity_W_per_m_K": null}, "ground_state": {"method": "r²SCAN", "program": "dft", "energy_above_hull_meV_per_atom": 0, "magnetic_order": "none"}, "notes_on_the_results": {"notes": ["The conductivity isn't settled, since the mesh of phonons is too coarse for it.", "The solution itself came to 8.81 W/(m K), as a mean over directions. That and the figures below may be far off, and count as no values. The force constants were fitted to the forces in 46 randomly displaced supercells, with Born charges found by perturbation theory with r²SCAN.", "By direction, the solution came to 11.3 W/(m K) along a, 4.88 along b and 10.2 along c.", "The heat capacity is 2.65 MJ/(m³ K). In displacements as large as classical thermal motion's, the cubic forces are 12% of the harmonic ones. The strongest bonds set that figure, which says little of a loosely held atom. Over all the modes, most of which carry little heat, the phonons' widths are on average 2.1% of their frequencies, and would be 1.0% without four-phonon scattering. Four-phonon collisions make 12% of the scattering of those that carry the heat.", "Half of the heat is carried by phonons below 168 cm⁻¹, and nine tenths below 465, in a spectrum that reaches 1075. Half is carried by free paths of over 17 nm, in modes that hold 0.90% of the heat capacity. Half is carried by phonons that are faster than 6.2 km/s, and half by those that live longer than 2.9 ps. These medians follow whichever modes still carry the heat, so more scattering can raise them. Those figures are of the mean over directions. In the worst one, half of the heat is carried by modes that hold 0.97% of the heat capacity, and the carriers' velocities have a median component that way of 3.4 km/s, and their lifetimes a median of 2.0 ps. In the best, those are 0.48%, 5.6 km/s and 2.6 ps.", "By frequency, in steps of 100 cm⁻¹ from zero, the shares of the heat are 11, 47, 15, 11, 7, 2 and 5%, with 2% above 700. By branch, counted from the lowest at each wavevector, the first 6 carry 3, 8, 25, 14, 2 and 4%, and the other 90 together 44%.", "These are the 8 modes with the largest shares of the heat on this mesh of 150 wavevectors, each with its number of equivalent wavevectors, its frequency, speed and lifetime, and their joint share: branch 4 at q = (0, 0, 1/5), ×2, 109 cm⁻¹, 13 km/s, 16 ps, 9.1%; branch 3 at q = (1/5, 0, 0), ×2, 110 cm⁻¹, 8.6 km/s, 18 ps, 7.6%; branch 3 at q = (1/5, 1/3, 0), ×4, 133 cm⁻¹, 7.4 km/s, 9.7 ps, 4.8%; branch 3 at q = (1/5, 0, 1/5), ×4, 118 cm⁻¹, 6.1 km/s, 10 ps, 3.5%; branch 3 at q = (0, 0, 1/5), ×2, 80 cm⁻¹, 7.7 km/s, 16 ps, 3.5%; branch 2 at q = (0, 0, 1/5), ×2, 64 cm⁻¹, 7.8 km/s, 13 ps, 2.9%; branch 4 at q = (1/5, 0, 0), ×2, 156 cm⁻¹, 8.5 km/s, 6.1 ps, 2.6%; branch 8 at q = (1/5, 0, 1/5), ×4, 194 cm⁻¹, 6.2 km/s, 7.2 ps, 2.4%. The modes nearest Γ also stand for the longer waves that the mesh misses, so their shares, and those of the lowest frequencies, depend on the mesh.", "It would be 18% higher without four-phonon scattering, 11% higher with one isotope of each element, and 2% lower by relaxation times, which treat every collision as resisting the flow. Tunnelling between modes gives 8% of it, or 0.71 W/(m K), which is left out of the shares of the heat above. Our own correction for the longest sound waves, which phono3py's mesh samples poorly, gives 15% of the conductivity. In grains of 100 nm, whose walls scatter every phonon, it is 6.53 W/(m K), or 74% as much. That includes 0.71 W/(m K) of tunnelling, which was calculated again with the walls' scattering added to the modes' widths. Of the heat in those grains, tunnelling aside, half is carried below 216 cm⁻¹ and nine tenths below 567, and the lowest three branches carry 28%. With tunnelling, the conductivity within such a grain is 8.29 W/(m K) along a, 4.25 along b and 7.05 along c. Tunnelling isn't calculated again for the mean values without four-phonon scattering and with one isotope of each element, but is held at 0.71 W/(m K).", "By the fitted force constants, the lowest optical mode at Γ is 53 cm⁻¹, moving the atoms mostly along a, with 87% of its kinetic energy on Li and 12% on Al; and the lowest mode of the waves that double the cell, at the zone-boundary point q = (0, 0, 1) ≡ (0, 1, 0), is 54 cm⁻¹, moving the atoms mostly along a, with 78% of its kinetic energy on Li and 22% on Al. A mode can be low because its atoms are heavy, so these shares needn't show which atom is held most loosely.", "The widths and the four-phonon share may be too high, and the conductivity too low, since the crystal has stiff bonds, with phonons up to 1075 cm⁻¹, and where such bonds swing, as in a molecular ion, this method can overstate four-phonon scattering.", "A separate calculation of its harmonic spectrum, by frozen waves, found no imaginary mode at its own wavevectors."]}, "run_times": {"this_property": ["Drawing of randomly displaced supercells: 4 s on 4 vCPUs (AMD EPYC).", "r²SCAN single point, 50 runs: from 7 s (96 atoms, 2×2×2 k-mesh) to 35 s (160 atoms, 18 k-points) on 16 vCPUs (AMD EPYC), summing to 12 min.", "r²SCAN DFPT permittivity and Born charges with their ground state (32 atoms, 72 k-points, further k-points of its own for the field's response): 15 s on 16 vCPUs (AMD EPYC).", "phono3py and FourPhonon, phonon Boltzmann transport with three-phonon scattering and randomly sampled four-phonon processes, after a fit of force constants to given forces (32 atoms, 150 three-phonon q-points): 5.5 min on 16 vCPUs (AMD EPYC).", "Together these used 4.7 vCPU-hours."]}}